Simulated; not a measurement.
{"formula": "La2Au4AlSi3", "space_group": "P-4m2", "property": "Bader charges", "method": {"name": "r²SCAN, with Bader's analysis of the density", "program": "our DFT code", "known_error": "In our tests on over 100 crystals, our DFT code's and VASP's mean charges of an element differed by 0.01 e in the median, and by about 0.3 e at most, in perchlorates, where our DFT code's match a calculation with all the electrons."}, "notes": ["Sites are numbered by element in the order of the structure's list, and are given only where an element's atoms differ by 0.05 e or more.", "A Bader charge is not an oxidation state: in a salt it's usually smaller, and in an alloy it also counts how the atoms share the space.", "Our own script averages the atoms' charges, and gives any maximum of the density on a bond between two like atoms of a non-metal or metalloid to those atoms.", "Electrons between the atoms, as in an electride, count as an atom's unless the density has a maximum there.", "The values leave out spin–orbit coupling."], "structure": {"cell": {"a": 4.354, "c": 10.455}, "sites": [["La", "2g", 0, 0.5, 0.2445], ["Au", "1a", 0, 0, 0], ["Au", "1b", 0.5, 0.5, 0], ["Au", "2g", 0, 0.5, 0.6287], ["Al", "1c", 0.5, 0.5, 0.5], ["Si", "1d", 0, 0, 0.5], ["Si", "2g", 0, 0.5, 0.867]], "relaxed_in": "r²SCAN", "starting_structure": "a calculated one from the Alexandria database"}, "values": {"mean_charges_e": {"La": 1.61, "Au": -1.46, "Al": 1.74, "Si": 0.29}, "charges_of_unlike_sites_e": {"Au1": -0.92, "Au2": -0.91, "Au3": -2.0}, "mean_basin_volumes_Å3": {"La": 21.4, "Au": 25.1, "Al": 8.2, "Si": 15.6}}, "ground_state": {"method": "r²SCAN", "program": "our DFT code", "energy_above_hull_meV_per_atom": 10, "magnetic_order": "none"}, "run_times": {"this_property": ["Our DFT code, r²SCAN single point with Bader charges (10 atoms, 432 k-points): 38 s on 4 vCPUs (AMD EPYC)."]}}